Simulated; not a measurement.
{"material": "amorphous SiO₂/largely crystalline HfO₂ with an oxide layer of Ho, at 3.6×10¹⁴ cations/cm²", "family": "thinner and thicker dipole layers between amorphous silica and largely crystalline hafnia", "design": {"dopant": "Ho", "codopant": null, "share": 50, "cations": 4}, "added_cations_1e14_per_cm2": {"Ho": 3.63}, "method": "Learned potentials made this structure. NEP89 quenched the two films, and PET-MAD relaxed them, and then, with every mass set to 25 u, melted the middle of the stack at 5000 K, held it at 3200 K for 4.5 ps, cooled it to 1400 K in 9 ps and then to 100 K, and relaxed it. r²SCAN in our DFT code at 500 eV (PAW, Γ point, dipole correction) then relaxed it for up to 12 steps, towards 0.12 eV/Å. Atoms tagged 0 stayed where the potentials put them, and those tagged 2 moved as one body. The undoped stacks' and crystalline oxides' values were calculated beforehand in our DFT code, with the same PAW files. A threshold shift is the vacuum step of a blank, which is the same stack with a layer of HfO₂, less this stack's. The learned potential is poor for open 4f shells, so it melted Y in place of Ho, and only the DFT relaxation tells the two apart. There Ho is trivalent, with its 4f electrons held in the core, so their levels are left out of the gap. The blank's layer has as many cations as this one. What HSE06 adds to the blank is taken from a blank with eight. No cell was tested for whether bonds still join the silica to the hafnia.", "check_against_measurements": "At this dose the method failed its check. With La, Al and Y, mean shifts from the blank were 0.165 V off, where predicting no shift gives 0.166, though the three came out in the measured order. From the stack with no layer, which wasn't the check's zero, they were 0.05 V off. The measured values were interpolated or scaled from other doses, and the other elements and quantities are unchecked at this one. No measured shift was compared for Ho.", "limits": "There is no silicon channel, gate metal or fixed charge, and the layer was put at the interface by hand. The potentials have no explicit long-range electrostatics. PET-MAD's energies favour large dipoles more than r²SCAN's do, so it probably exaggerates differences between layers. The slab's free faces can set its gap. The melt's height is fixed by an assumed volume for each oxide, which the added thickness mostly repeats.", "note": "This is one small glass. Its step scatters from glass to glass by 0.6 to 1.2 V, depending on the layer, so only the mean of many is a prediction. A state's shares are as our DFT code divides it among the atoms, and another division would give other shares.", "caution": "Some of these results are doubtful; see the notes after them.", "zero_of_the_shifts": "The blank only adds HfO₂ to HfO₂, which should shift nothing, yet its vacuum step lies 0.21 ± 0.05 V from that of the stack with no layer, for an unknown cause. So the zero of these shifts is unsure by about that much, and those from the blank were mostly more negative than the measured ones. This layer's mean shift is negative from the blank and positive from the stack with no layer, so the calculation doesn't show which way it moves a threshold.", "threshold_shift_of_all_cells_V": {"mean": -0.063, "standard_error": 0.062, "cells": 128, "mean_from_the_stack_with_no_layer": 0.15}, "r2SCAN": {"vacuum_step_hafnia_less_silica_eV": -1.289, "slab_gap_eV": 3.963, "highest_filled_state_shares": {"O": 0.95, "Si": 0.0, "Hf": 0.05, "Ho": 0.0}, "lowest_empty_state_shares": {"O": 0.46, "Si": 0.0, "Hf": 0.54, "Ho": 0.0}, "threshold_shift_V": -0.702, "largest_force_left_eV_per_angstrom": 0.077, "dopants": {"Ho": {"effective_coordination_number": 4.85, "oxygen_bond_angstrom": 2.247, "share_of_its_oxygens_on_Si": 0.69, "share_of_its_oxygens_on_Hf": 0.56}}, "Si_O_Si_bridges": 39, "oxygens_on_one_Si": 18, "O_O_bonds": 0}, "structure_from_the_learned_potentials": {"cell_angstrom": [10.5, 10.5, 28.0], "elements": "O O O Si O O O Si Si Si O O O O Si O O O O O O O O O O Si Si O O O Si Si O Si O O Si O O O Si Si Si O Si O O Si O O O O O O O O Si O Si O O Si Si O Si O Si Si O Si O O O Hf O O Hf O O Hf O O O Hf O O Hf Hf Hf O O Hf Hf O O O Hf Hf O O O O O O O Hf O Hf Hf Hf O O O O O O O Hf O O Hf O O Hf O Hf O O O Hf Hf O Hf O O O O O O O O Hf Hf O O Ho Ho O Ho O Ho O O O", "tags": "1001110110101101100000101001101011100010000010100111001000101100001101112212211111121222211122112122221221111212122211112211211111112121122221211111111111", "positions_angstrom": [[2.789, 0.87, 11.576], [8.244, 7.063, 5.174], [1.873, 1.411, 6.993], [2.162, 4.791, 11.158], [7.186, 5.388, 14.681], [2.256, 6.176, 10.224], [1.326, 9.439, 7.262], [8.187, 5.388, 13.389], [9.844, 2.603, 9.63], [7.905, 9.722, 8.469], [7.302, 4.878, 12.016], [9.821, 8.393, 6.452], [8.952, 6.812, 13.431], [1.209, 3.084, 14.095], [4.308, 3.884, 6.382], [0.779, 1.892, 10.223], [5.556, 3.829, 10.31], [9.495, 9.501, 8.799], [7.973, 9.884, 5.258], [5.726, 4.216, 5.659], [7.394, 2.097, 5.526], [3.8, 10.243, 7.487], [10.065, 9.939, 13.943], [7.485, 3.846, 7.575], [7.314, 5.686, 9.457], [7.238, 3.66, 5.962], [0.405, 1.994, 6.742], [10.031, 1.884, 12.713], [0.67, 3.933, 16.336], [1.698, 5.361, 7.729], [2.05, 7.686, 16.344], [2.68, 9.256, 8.11], [2.95, 3.734, 10.27], [1.528, 0.492, 10.612], [8.576, 2.129, 10.468], [7.784, 0.582, 7.588], [1.443, 4.853, 6.198], [3.001, 4.612, 5.688], [5.37, 6.518, 11.072], [8.394, 4.509, 5.184], [8.338, 4.94, 8.433], [3.43, 1.327, 7.382], [1.965, 6.646, 8.668], [0.536, 7.417, 8.725], [4.111, 0.262, 12.285], [4.382, 4.26, 7.986], [9.517, 4.225, 9.364], [0.031, 8.687, 7.855], [7.431, 8.528, 7.43], [2.197, 9.895, 9.569], [3.95, 0.389, 13.866], [4.189, 10.054, 17.49], [0.649, 3.451, 6.105], [0.347, 5.81, 5.395], [7.095, 9.606, 9.825], [4.195, 2.248, 6.295], [9.213, 5.822, 5.71], [9.158, 5.789, 7.337], [6.334, 5.293, 10.7], [9.852, 1.128, 5.862], [2.411, 9.067, 15.552], [0.102, 3.369, 12.952], [8.248, 0.815, 6.034], [3.086, 7.684, 8.049], [8.273, 8.459, 6.015], [10.147, 2.132, 8.137], [0.868, 2.523, 15.625], [4.231, 3.403, 9.36], [3.798, 1.894, 8.855], [9.845, 0.275, 12.563], [0.353, 10.194, 11.449], [4.385, 9.169, 11.888], [9.235, 1.062, 20.551], [5.311, 9.898, 21.251], [9.3, 4.19, 13.441], [4.037, 2.756, 22.449], [5.51, 6.219, 20.939], [10.023, 9.981, 18.478], [9.571, 7.994, 20.038], [0.617, 4.237, 18.252], [2.957, 5.244, 12.477], [7.283, 2.131, 14.383], [2.142, 1.669, 16.091], [2.931, 7.781, 22.195], [7.576, 0.848, 17.396], [1.143, 4.432, 20.756], [5.404, 2.686, 20.908], [7.865, 1.019, 22.087], [0.473, 6.428, 20.739], [6.903, 8.874, 14.146], [0.493, 2.338, 18.978], [6.018, 3.295, 15.469], [2.691, 4.435, 22.058], [3.492, 9.736, 22.644], [9.023, 4.011, 20.259], [7.43, 6.669, 19.947], [0.072, 2.63, 21.016], [5.72, 0.751, 18.168], [6.11, 8.167, 21.74], [6.959, 6.006, 22.436], [3.897, 4.339, 20.413], [6.425, 4.404, 20.532], [5.101, 2.527, 18.839], [8.825, 9.54, 22.049], [1.236, 8.376, 21.286], [7.804, 4.972, 18.586], [8.986, 3.498, 17.818], [3.481, 0.309, 15.751], [9.481, 7.921, 17.835], [8.086, 7.64, 21.61], [4.26, 4.46, 16.217], [9.233, 2.689, 22.568], [8.181, 6.46, 17.252], [1.56, 2.765, 22.621], [1.661, 6.19, 22.5], [1.215, 0.773, 21.08], [4.951, 3.73, 13.882], [7.084, 7.396, 15.52], [10.053, 1.551, 15.986], [5.177, 1.563, 16.249], [10.322, 9.869, 20.487], [3.964, 7.809, 20.537], [8.371, 8.79, 16.353], [4.402, 4.389, 18.256], [6.248, 0.076, 22.826], [3.632, 5.168, 14.475], [5.54, 7.719, 16.604], [10.416, 6.074, 18.758], [1.883, 7.823, 12.604], [4.594, 8.089, 18.288], [9.406, 1.511, 17.902], [5.13, 6.169, 18.843], [7.997, 4.332, 21.934], [5.821, 9.438, 19.248], [6.528, 0.957, 20.522], [2.483, 4.595, 18.236], [4.557, 6.787, 13.876], [6.758, 2.771, 22.417], [9.389, 6.065, 21.946], [3.914, 0.959, 20.573], [4.116, 6.047, 22.458], [3.686, 7.281, 12.188], [2.79, 1.155, 22.219], [6.454, 4.192, 17.384], [2.143, 6.461, 15.265], [6.649, 9.255, 11.834], [7.193, 2.291, 12.127], [0.397, 7.783, 16.46], [8.072, 0.088, 15.004], [2.722, 7.576, 17.786], [0.381, 7.863, 14.018], [8.214, 0.193, 12.45], [0.751, 4.191, 11.699], [5.568, 0.852, 11.848]]}, "structure_after_r2SCAN": {"cell_angstrom": [10.5, 10.5, 28.0], "elements": "O O O Si O O O Si Si Si O O O O Si O O O O O O O O O O Si Si O O O Si Si O Si O O Si O O O Si Si Si O Si O O Si O O O O O O O O Si O Si O O Si Si O Si O Si Si O Si O O O Hf O O Hf O O Hf O O O Hf O O Hf Hf Hf O O Hf Hf O O O Hf Hf O O O O O O O Hf O Hf Hf Hf O O O O O O O Hf O O Hf O O Hf O Hf O O O Hf Hf O Hf O O O O O O O O Hf Hf O O Ho Ho O Ho O Ho O O O", "tags": "1001110110101101100000101001101011100010000010100111001000101100001101112212211111121222211122112122221221111212122211112211211111112121122221211111111111", "positions_angstrom": [[2.779, 0.888, 11.543], [8.244, 7.063, 5.174], [1.873, 1.411, 6.993], [2.179, 4.801, 11.128], [7.248, 5.451, 14.596], [2.289, 6.183, 10.204], [1.326, 9.439, 7.262], [8.234, 5.451, 13.295], [9.854, 2.622, 9.622], [7.905, 9.722, 8.469], [7.318, 4.94, 11.954], [9.821, 8.393, 6.452], [8.989, 6.88, 13.324], [1.281, 3.171, 13.964], [4.308, 3.884, 6.382], [0.801, 1.924, 10.195], [5.609, 3.796, 10.282], [9.495, 9.501, 8.799], [7.973, 9.884, 5.258], [5.726, 4.216, 5.659], [7.394, 2.097, 5.526], [3.8, 10.243, 7.487], [10.049, 9.983, 13.867], [7.485, 3.846, 7.575], [7.31, 5.711, 9.42], [7.238, 3.66, 5.962], [0.405, 1.994, 6.742], [10.084, 1.92, 12.678], [0.772, 4.028, 16.198], [1.698, 5.361, 7.729], [2.12, 7.782, 16.223], [2.68, 9.256, 8.11], [3.008, 3.745, 10.288], [1.521, 0.511, 10.58], [8.591, 2.164, 10.471], [7.784, 0.582, 7.588], [1.443, 4.853, 6.198], [3.001, 4.612, 5.688], [5.295, 6.473, 10.96], [8.394, 4.509, 5.184], [8.338, 4.94, 8.433], [3.43, 1.327, 7.382], [1.965, 6.646, 8.668], [0.536, 7.417, 8.725], [4.128, 0.292, 12.2], [4.382, 4.26, 7.986], [9.521, 4.239, 9.351], [0.031, 8.687, 7.855], [7.431, 8.528, 7.43], [2.195, 9.898, 9.562], [4.024, 0.42, 13.78], [4.264, 10.145, 17.386], [0.649, 3.451, 6.105], [0.347, 5.81, 5.395], [7.096, 9.605, 9.818], [4.195, 2.248, 6.295], [9.213, 5.822, 5.71], [9.158, 5.789, 7.337], [6.326, 5.299, 10.649], [9.852, 1.128, 5.862], [2.464, 9.164, 15.43], [0.122, 3.416, 12.865], [8.248, 0.815, 6.034], [3.086, 7.684, 8.049], [8.273, 8.459, 6.015], [10.147, 2.132, 8.137], [0.961, 2.614, 15.492], [4.262, 3.392, 9.354], [3.798, 1.894, 8.855], [9.829, 0.334, 12.496], [0.322, 10.222, 11.384], [4.409, 9.204, 11.806], [9.372, 1.171, 20.391], [5.448, 10.008, 21.092], [9.333, 4.246, 13.361], [4.174, 2.865, 22.289], [5.647, 6.328, 20.779], [10.138, 10.088, 18.325], [9.707, 8.107, 19.896], [0.749, 4.357, 18.104], [2.921, 5.278, 12.459], [7.345, 2.202, 14.27], [2.246, 1.785, 15.966], [3.068, 7.891, 22.036], [7.684, 0.954, 17.253], [1.28, 4.541, 20.596], [5.541, 2.795, 20.749], [8.002, 1.128, 21.927], [0.61, 6.537, 20.579], [6.965, 8.968, 14.072], [0.624, 2.452, 18.813], [6.099, 3.378, 15.345], [2.828, 4.544, 21.898], [3.629, 9.846, 22.484], [9.17, 4.114, 20.112], [7.573, 6.777, 19.785], [0.209, 2.739, 20.856], [5.816, 0.851, 18.015], [6.247, 8.277, 21.581], [7.096, 6.116, 22.276], [4.034, 4.448, 20.253], [6.562, 4.514, 20.372], [5.219, 2.63, 18.686], [8.962, 9.649, 21.889], [1.373, 8.486, 21.126], [7.921, 5.066, 18.429], [9.091, 3.588, 17.676], [3.544, 0.384, 15.655], [9.568, 8.022, 17.71], [8.223, 7.75, 21.45], [4.339, 4.478, 16.09], [9.37, 2.798, 22.408], [8.291, 6.54, 17.094], [1.697, 2.874, 22.461], [1.798, 6.3, 22.34], [1.352, 0.882, 20.92], [5.057, 3.809, 13.738], [7.17, 7.474, 15.424], [10.155, 1.645, 15.85], [5.271, 1.615, 16.112], [10.459, 9.978, 20.327], [4.101, 7.918, 20.377], [8.429, 8.887, 16.262], [4.513, 4.499, 18.125], [6.385, 0.185, 22.667], [3.697, 5.224, 14.375], [5.608, 7.797, 16.472], [10.508, 6.177, 18.609], [1.892, 7.872, 12.527], [4.672, 8.2, 18.159], [9.518, 1.612, 17.764], [5.252, 6.277, 18.691], [8.134, 4.442, 21.774], [5.948, 9.535, 19.089], [6.665, 1.067, 20.362], [2.596, 4.797, 18.077], [4.604, 6.84, 13.742], [6.895, 2.881, 22.257], [9.526, 6.174, 21.786], [4.051, 1.069, 20.413], [4.253, 6.156, 22.298], [3.684, 7.319, 12.078], [2.927, 1.264, 22.06], [6.555, 4.298, 17.238], [2.246, 6.536, 15.183], [6.659, 9.35, 11.828], [7.144, 2.365, 12.065], [0.463, 7.867, 16.317], [8.12, 0.176, 14.929], [2.785, 7.717, 17.675], [0.396, 7.954, 13.932], [8.2, 0.292, 12.403], [0.739, 4.222, 11.588], [5.571, 0.899, 11.746]]}, "notes_on_the_results": {"known_limit": "Where our DFT code holds a lanthanide's 4f shell in the core, it uses pslibrary's PAW files with an added f projector. That projector was set by agreement with VASP, so a repeat in VASP isn't wholly independent. "}, "run_times": ["melt and quench of 2 cells with the learned potential PET-MAD, 64 runs (154 atoms): 1,901 to 5,498 s each on 4 vCPUs (AMD EPYC, Intel Xeon).", "r²SCAN relaxation in our DFT code, 128 runs (154 atoms): 103 to 530 s each on 16 vCPUs (AMD EPYC, Intel Xeon).", "HSE06 single point in our DFT code, 4 runs (154 atoms): 610 to 1,066 s each on 16 vCPUs (AMD EPYC, Intel Xeon)."]}